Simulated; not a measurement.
{"formula": "V5WSi2", "space_group": "P-4m2", "property": "optical response and colour of a metal", "method": {"name": "r²SCAN", "program": "dft", "known_error": "In our tests on 21 metals, its reflectance near 633 nm missed the measured one by 4 percentage points in the median, but by 19 to 28 in copper, TiN and AuAl₂, and in an earlier test by 38 in VN."}, "notes": ["The spectrum is that of independent particles, without local fields or spin–orbit coupling. The free electrons' damping isn't calculated, but taken as 0.1 eV. The transitions between bands are smeared by 0.1 eV, and their lifetimes, which would smooth peaks and dips, are left out.", "A reflectance is a flat surface's at normal incidence, and the colour is that of its mirror reflection in daylight. They and ε are means over polarisations. The film is free-standing and has that mean ε, and the sunlight is AM1.5G. The sphere is far smaller than the wavelength, and a value for a range is a mean over photon energy.", "The lowest plasmon is taken as the first energy at which ε₁ rises through zero with an ε₂ under 2, or under 5 if that zero is sharp. The strongest peak of energy loss can lie far higher. Over 8 eV ε₁ often grazes zero, so the plasmon can be many eV wide, and another zero could have counted. Its energy hasn't been tested against measurement."], "structure": {"cell": {"a": 4.68, "c": 4.797}, "sites": [["V", "1a", 0, 0, 0], ["V", "4k", 0.2475, 0.5, 0.2528], ["W", "1d", 0, 0, 0.5], ["Si", "2g", 0, 0.5, 0.7572]], "relaxed_in": "r²SCAN", "starting_structure": "a guess, made by putting other elements into another crystal's structure, and relaxing or resizing it with learned potentials"}, "values": {"unscreened_plasma_energy_of_free_electrons_eV": 2.94, "least_unscreened_plasma_energy_over_polarisations_eV": 2.66, "polarisation_of_plasmon_and_onset": "across c", "lowest_plasmon_eV": 21.17, "interband_onset_eV": null, "reflectance_percent": {"450 nm": 58, "550 nm": 59, "633 nm": 58, "650 nm": 58}, "permittivity_at_633_nm": {"ε1": 5.1, "ε2": 30}, "interband_ε2": {"0.5 eV": 68, "0.75 eV": 54, "1 eV": 46, "1.25 eV": 45, "1.5 eV": 36, "2 eV": 30, "3 eV": 23, "5 eV": 8.7}, "colour_CIELAB": {"L*": 81, "a*": -1, "b*": 0, "C*": 1}, "sunlight_absorbed_by_an_opaque_piece_percent": 39, "daylight_through_a_10_nm_film_percent": 14, "width_of_hyperbolic_range_eV": 0.0, "absorption_of_a_small_sphere_in_water_um2_per_um3": {"400 to 700 nm": 9.6, "700 to 1350 nm": 3.6}, "mean_interband_ε2_from_800_to_2500_nm": 49}, "ground_state": {"method": "r²SCAN", "program": "dft", "energy_above_hull_meV_per_atom": 2, "magnetic_order": "none"}, "notes_on_the_results": {"notes": ["The free electrons' plasma energy is 2.94 eV (3.1 across c and 2.7 along c). The plasmon is given for light polarised across c, where the crystal conducts best. That polarisation's ε₁ first rises through zero at 0.82 eV, but with an ε₂ of 52 that is too damped to count as a plasmon. The lowest zero that is sharp, or has little loss, is the plasmon at 21.17 eV.", "For light polarised across c, the ε₂ of the transitions between bands is already over 1 at 0.3 eV, the lowest energy that is looked at, so no onset is given. A clear window, in which it stays under 1 just above the plasmon, is looked for only where the plasmon lies under 5 eV.", "The absorption of a small sphere of it in water has no strong, clear peak between 0.5 and 5 eV, but rises to 61 μm² per μm³ by 5 eV. The sphere's plasmon needs ε₁ near −3.5 and a small ε₂.", "From 0.51 eV to 0.81 eV, ε₁ is negative for one polarisation and positive for another, and that is the widest of several such stretches. But to count as hyperbolic it has to be larger in size than ε₂ in both, and no such range is 0.05 eV wide. Within that stretch it comes nearest at 0.72 eV, where ε is −4.6 + 62i across c and 8.0 + 55i along c."]}, "run_times": {"this_property": ["r²SCAN single point with independent-particle optics (8 atoms, 588 k-points, 294-point k-mesh for the optics, 108 bands, k·p interpolation between the k-points): 59 s on 4 vCPUs (AMD EPYC)."]}}